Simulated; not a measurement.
{"what": "The passage of one Nb atom through monolayer 1H-MoS₂ with two S vacancies, one in each face and as close as they can be.", "series": ["Metals through monolayer 1H-MoS₂ with two S vacancies, one in each face and as close as they can be (the metal changes)", "Nb through openings in monolayer 1H-MoS₂ (the opening changes)", "Nb through sheets with two chalcogen vacancies, one in each face and as close as they can be (the sheet changes)"], "method": "Plane-wave PAW DFT in our DFT code, with a smooth cutoff about 450 eV, Gaussian smearing of 0.01 eV, a dipole correction and a search for lower electronic states at each minimum and top. Structures, and every value that names no other method, are from r²SCAN+rVV10 on Γ alone, at its own lattice constant. The values of HSE06+rVV10, rev-vdW-DF2, RPBE are single points at those structures, and not their own minima or saddles. HSE06's rVV10 has our DFT code's own fitted damping. RPBE has no dispersion. Each value under energies includes the change that r²SCAN+rVV10 gave on a Γ-centred 3×3 k-mesh. The periodic cell is neutral, with one guest, and the sheet free-standing, with no substrate, metal film or field. Energies are static, with no zero-point or thermal terms, and with collinear spin and no spin–orbit coupling.", "search": "The learned potential PET-MAD-S 1.6 proposed the structures: it dropped the atom on up to ten spots of each face (or of one, where they're alike) and put it at 16 random places in the sheet, all within 2.4 Å of the defect's middle, and relaxed 10 ways through, of which 3 had their minima relaxed in DFT. The minima and tops given here were then relaxed in r²SCAN+rVV10, with every atom free and the cell fixed, the tops by a climbing elastic band. The atom was also dropped into the widest channel in r²SCAN+rVV10 itself. The path is the lowest over all those hops, which may be joined through copies by symmetry. Hops that looked far lower than the highest weren't climbed. No path was tried on which the atom stays behind in place of one of the sheet's, so a lower route may exist.", "lab_check": "The barriers are unchecked, as we found no measured one for a metal's passage through a known opening. Against related measurements, mostly on supported sheets or bulk crystals, r²SCAN+rVV10 missed two of our marks. Taking a top under the free atom's energy plus 0.3 eV as passable, it gave 4 of 5 reported outcomes (3 of them inferred with DFT's help), but not the only one that was blocked, Au at bilayer silica. For K on graphene it gave a binding 46% (0.46 eV) stronger, and a height just over 7% lower, than those on graphite, against marks of 25% and 7%. It met our marks on 6 bond lengths in graphene's holes (1.2% off on average; 4 are EXAFS fits of N-doped carbon powders) and on adatoms' sites and magnetism (5 of 6 right, but not Co's site).", "known_errors": "The search can miss a lower path or minimum. A second one, with other random starts and twice the effort, moved 5 of 58 random cases' barriers by over 0.1 eV: one down by 0.4 eV (53%), and four up by 8 to 14%. Another learned potential led DFT to a barrier over 0.1 eV lower in 2 of 27 (by 4 to 5%), and to such a deeper minimum in 1 of 28 (by 7% of its binding). Cells about twice as large moved 10 barriers by 0.05 eV on average (1.5% of their mean, but 45% of the smallest), and their binding energies by up to 7%, though the cases that depend most on the k-mesh weren't among them. In 4 cases VASP, on the same structures, differed by up to 0.02 eV in the barrier (at most 8%) and up to 0.13 eV in the binding energy (29% of that one).", "definitions": "A minimum counts if the guest has pulled none of the sheet's atoms from its place and lies within 3.2 Å of the defect's axis, or else only where no other was found. A landing is the lowest such one that an atom dropped from that side relaxed into, which can lie within the sheet, or at which the proposed paths stopped at over 2.1 Å from the middle on that side, if the way from there has the same top. A barrier is the path's top over that landing, so it leaves out the energy to get away again afterwards. The binding energy is the free atom's and the empty sheet's, less that of the deepest minimum that counts, which needn't lie on the path. A height is over the sheet's middle plane, as that lies about the atom. The solid metal is bcc Nb.", "empty_sheet": {"cell": "Mo27S52", "unstrained_lattice_constant_A": 3.172, "faces_are_alike": true, "widest_straight_channel_radius_to_the_nuclei_A": 1.73, "cell_moment_muB": {"r²SCAN+rVV10": 0.0, "HSE06+rVV10": 0.0, "rev-vdW-DF2": 0.0, "RPBE": 0.0}, "highest_filled_and_lowest_empty_level_from_the_upper_vacuum_eV": {"r²SCAN+rVV10": [-6.07, -4.88], "HSE06+rVV10": [-6.38, -4.7]}, "about": "This is the lowest form that was found from starts near the plain cut. One whose atoms have hopped to other sites could be lower.", "largest_move_as_the_opening_relaxed_A": 0.18}, "free_atom_moment_muB": {"r²SCAN+rVV10": 5.0, "HSE06+rVV10": 5.0, "rev-vdW-DF2": 5.0, "RPBE": 5.0}, "energies": {"barrier_from_above_eV": {"r²SCAN+rVV10": 3.58, "HSE06+rVV10": 3.41, "rev-vdW-DF2": 3.46, "RPBE": 3.68}, "binding_energy_eV": {"r²SCAN+rVV10": 5.45, "HSE06+rVV10": 5.84, "rev-vdW-DF2": 5.9, "RPBE": 4.81}, "top_over_the_free_atom_eV": {"r²SCAN+rVV10": -1.87, "HSE06+rVV10": -2.43, "rev-vdW-DF2": -2.44, "RPBE": -1.13}, "deepest_minimum_over_the_solid_metal_eV": {"r²SCAN+rVV10": 1.31}, "top_over_the_solid_metal_eV": {"r²SCAN+rVV10": 4.89}, "deepest_minimum_over_an_adatom_on_the_perfect_sheet_eV": {"r²SCAN+rVV10": -2.79, "HSE06+rVV10": -3.15, "rev-vdW-DF2": -2.93, "RPBE": -2.65}, "top_over_an_adatom_on_the_perfect_sheet_eV": {"r²SCAN+rVV10": 0.79, "HSE06+rVV10": 0.26, "rev-vdW-DF2": 0.53, "RPBE": 1.02}}, "agreement": {"barrier_from_above": "The 4 functionals span 0.27 eV (8% of r²SCAN+rVV10's value), and agree on the sign.", "binding_energy": "The 4 functionals span 1.09 eV (20% of r²SCAN+rVV10's value), and agree on the sign.", "top_over_the_free_atom": "The 4 functionals span 1.31 eV (70% of r²SCAN+rVV10's value), and agree on the sign."}, "rates": {"about": "log₁₀ of the passages a second of an atom at the upper landing, by Arrhenius's law with an assumed, and not calculated, attempt frequency of 10¹³ per second. It leaves out getting away on the far side, and the atom's leaving by easier ways.", "at_100_C": {"r²SCAN+rVV10": -35.4, "HSE06+rVV10": -33.1, "rev-vdW-DF2": -33.7, "RPBE": -36.7, "spread_in_decades": 3.6}, "at_400_C": {"r²SCAN+rVV10": -13.8, "HSE06+rVV10": -12.5, "rev-vdW-DF2": -12.9, "RPBE": -14.6, "spread_in_decades": 2.0}}, "landing_from_above": {"height_A": 1.78, "nearest_neighbours_A": {"Mo": [2.51, 2.51, 2.75], "S": [2.62, 2.63]}, "guest_hirshfeld_moment_muB": 0.03, "guest_bader_charge_e": 0.92, "largest_move_of_a_sheet_atom_A": 0.25, "cell_moment_muB": {"r²SCAN+rVV10": 1.0, "HSE06+rVV10": 1.0, "rev-vdW-DF2": 1.0, "RPBE": 1.0}, "highest_filled_and_lowest_empty_level_from_the_upper_vacuum_eV": {"r²SCAN+rVV10": [-5.07, -4.53], "HSE06+rVV10": [-5.45, -4.32]}}, "top_of_the_path": {"height_A": 0.55, "nearest_neighbours_A": {"Mo": [2.39, 2.43, 2.69, 3.0], "S": [2.58]}, "guest_hirshfeld_moment_muB": 0.23, "guest_bader_charge_e": 0.79, "sheet_bonds_made": ["Mo–S from 4.14 to 2.60 Å", "Mo–S from 4.14 to 2.66 Å"], "largest_move_of_a_sheet_atom_A": 1.53, "cell_moment_muB": {"r²SCAN+rVV10": 1.0, "HSE06+rVV10": 1.0, "rev-vdW-DF2": 1.0, "RPBE": 1.0}, "highest_filled_and_lowest_empty_level_from_the_upper_vacuum_eV": {"r²SCAN+rVV10": [-5.13, -4.77], "HSE06+rVV10": [-5.38, -4.61]}, "energy_of_bending_the_sheet_alone_eV": 4.44}, "path": {"about": "From above to below, in r²SCAN+rVV10, without the finer mesh. Energies count from the landing from above, and the images' include the smearing's entropy.", "steps": [{"minimum_eV": 0.0, "height_A": 1.78, "nearest_neighbours_A": {"Mo": [2.51, 2.51, 2.75], "S": [2.62, 2.63]}}, {"hop": "climbed", "top_eV": 3.53, "images_height_A": [1.78, 1.58, 1.3, 0.55, -0.04, -0.7, -1.31, -1.56, -1.78], "images_eV": [0.0, 0.76, 2.4, 3.53, 3.43, 3.32, 2.37, 0.89, 0.0], "images_cell_moment_muB": [1.0, 1.0, 1.0, 1.0, 1.0, 1.0, 1.0, 1.0, 1.0]}, {"minimum_eV": 0.0, "height_A": -1.78, "nearest_neighbours_A": {"Mo": [2.51, 2.51, 2.75], "S": [2.62, 2.63]}}], "crosses_this_far_from_the_axis_A": 1.0, "higher_paths_tops_eV": [3.62, 3.72]}, "structures": {"about": "Cartesian positions in Å, from r²SCAN+rVV10, of the guest and of 24 of the sheet's atoms about its way.", "cell": [[14.276, 8.242, 0.0], [-14.276, 8.242, 0.0], [0.0, 0.0, 17.0]], "empty": ["Mo 3.12 -1.80 0.00", "Mo 1.43 0.82 0.00", "S 3.05 0.02 1.55", "S 3.05 0.02 -1.55", "S -4.75 2.74 1.55", "S -4.75 2.74 -1.55", "Mo -1.43 0.82 0.00", "Mo -3.15 3.62 0.00", "S -1.54 2.63 1.55", "S -1.54 2.63 -1.55", "Mo 0.00 3.60 0.00", "S 1.54 2.63 1.55", "S 1.54 2.63 -1.55", "Mo -1.56 -4.54 0.00", "Mo -3.12 -1.80 0.00", "S -1.51 -2.65 1.55", "S -1.51 -2.65 -1.55", "Mo 1.56 -4.54 0.00", "Mo 0.00 -1.65 0.00", "S 1.51 -2.65 1.55", "S 1.51 -2.65 -1.55", "Mo -4.71 0.92 0.00", "S -3.05 0.02 1.55", "S -3.05 0.02 -1.55"], "landing_from_above": ["Nb -0.44 -0.25 1.75", "Mo 3.16 -1.84 -0.01", "Mo 1.42 0.82 0.04", "S 3.04 -0.03 1.58", "S 3.05 -0.01 -1.54", "S -4.74 2.77 1.54", "S -4.76 2.74 -1.57", "Mo -1.57 1.00 -0.10", "Mo -3.17 3.68 -0.04", "S -1.58 2.73 1.52", "S -1.54 2.82 -1.66", "Mo -0.02 3.66 -0.01", "S 1.49 2.65 1.58", "S 1.52 2.65 -1.54", "Mo -1.56 -4.55 0.00", "Mo -3.13 -1.81 0.00", "S -1.51 -2.65 1.60", "S -1.58 -2.71 -1.59", "Mo 1.60 -4.58 -0.04", "Mo 0.08 -1.86 -0.10", "S 1.57 -2.73 1.52", "S 1.67 -2.75 -1.66", "Mo -4.72 0.93 0.00", "S -3.05 0.02 1.60", "S -3.14 -0.01 -1.59"], "top_of_the_path": ["Nb -0.97 0.05 0.59", "Mo 3.21 -1.88 -0.01", "Mo 1.56 0.74 -0.02", "S 3.12 -0.05 1.55", "S 3.13 -0.07 -1.60", "S -4.61 2.69 1.49", "S -4.61 2.69 -1.47", "Mo -2.67 1.70 0.05", "Mo -3.11 4.11 0.02", "S -1.59 3.04 1.68", "S -1.64 3.02 -1.60", "Mo 0.01 3.68 0.00", "S 1.53 2.60 1.52", "S 1.51 2.61 -1.54", "Mo -1.53 -4.58 0.02", "Mo -3.15 -1.94 0.06", "S -1.45 -2.73 1.61", "S -1.49 -2.74 -1.52", "Mo 1.67 -4.62 0.00", "Mo 0.20 -1.96 0.03", "S 1.71 -2.81 1.61", "S 1.67 -2.79 -1.62", "Mo -4.95 0.67 0.01", "S -3.29 -0.14 1.70", "S -3.09 -0.10 -1.49"]}, "run_times": ["relaxation with r²SCAN+rVV10 in our DFT code (3 atoms): 6 s on 8 vCPUs (AMD EPYC).", "starting structures, relaxed by the learned potential PET-MAD-S 1.6 (79 atoms): 47 s on 4 vCPUs (AMD EPYC).", "r²SCAN+rVV10 relaxations in our DFT code, with searches for lower electronic states, 18 runs (79 to 80 atoms): 88 to 419 s each on 16 vCPUs (AMD EPYC).", "a search for resting places and paths, by the learned potential PET-MAD-S 1.6 (80 atoms): 1,205 s on 8 vCPUs (AMD EPYC).", "r²SCAN+rVV10 climbing elastic band in our DFT code, with a search for lower electronic states at its top, 4 runs (80 atoms): 966 to 4,675 s each on 16 vCPUs (AMD EPYC, Intel Xeon).", "single points in our DFT code, with searches for lower electronic states, by r²SCAN+rVV10, rev-vdW-DF2, RPBE, 4 runs (1 to 80 atoms): 61 to 659 s each on 16 vCPUs (AMD EPYC).", "HSE06+rVV10 single point in our DFT code, started from r²SCAN+rVV10's, with searches for lower electronic states, 3 runs (1 to 80 atoms): 25 to 61 s each on one H200.", "single points in our DFT code, with searches for lower electronic states, by r²SCAN+rVV10 (79 atoms): 187 s on 16 vCPUs (AMD EPYC).", "HSE06+rVV10 single point in our DFT code, started from r²SCAN+rVV10's, with searches for lower electronic states (79 atoms): 34 s on one H100.", "r²SCAN+rVV10 relaxation of the solid metal in our DFT code (1 atoms): 9 s on 8 vCPUs (AMD EPYC)."]}